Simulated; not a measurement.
{"material": "amorphous SiO₂/largely crystalline HfO₂ with an oxide layer of 50% Ca and 50% Mg", "family": "dipole layers between amorphous silica and largely crystalline hafnia", "design": {"dopant": "Mg", "codopant": "Ca", "share": 50}, "added_cations_1e14_per_cm2": {"Ca": 3.63, "Mg": 3.63}, "method": "Learned potentials made this structure. NEP89 quenched the two films, and PET-MAD relaxed them, and then, with every mass set to 25 u, melted the middle of the stack at 5000 K, held it at 3200 K for 4.5 ps, cooled it to 1400 K in 9 ps and then to 100 K, and relaxed it. r²SCAN in our DFT code at 500 eV (PAW, Γ point, dipole correction) then relaxed it for up to 12 steps, towards 0.12 eV/Å. Atoms tagged 0 stayed where the potentials put them, and those tagged 2 moved as one body. The undoped stacks' and crystalline oxides' values were calculated beforehand in our DFT code, with the same PAW files. A threshold shift is the vacuum step of a blank, which is the same stack with a layer of HfO₂, less this stack's.", "check_against_measurements": {"summary": "This method missed its check against measured shifts twice. At first, against the stack with no layer, only three of La, Al, Y, Mg and Sc had the right sign, where four were asked. The blank was brought in after that, and Ti, Ta, Sr and three lanthanides were tried, the last with Y standing in for them in the melt. Differences between layers were then 0.32 V off (root mean square), where 0.25 was allowed and predicting no change gives 0.44. Against the blank, ten of the 11 shifts were too negative, and two of the three measured as positive weren't reproduced. The most negative shift was about twice the largest reported for it, and for the four new elements with negative measured shifts, differences were no better than predicting none. So the check supports a large change's direction, and not its size. Most measured doses are unknown, and two values are inferred from abstracts. The other elements, and the gap, thickness and energy, are unchecked.", "properties": {"threshold shift": {"bar": "missed, with differences between layers 0.32 V off, where 0.25 was allowed and predicting no change gives 0.44, and two of three measured positive shifts not reproduced", "least_change_taken_as_resolved": "0.75 V"}}}, "limits": "There is no silicon channel, gate metal or fixed charge, and the layer was put at the interface by hand. The potentials have no explicit long-range electrostatics. PET-MAD's energies favour large dipoles more than r²SCAN's do, so it probably exaggerates differences between layers. The slab's free faces can set its gap. The melt's height is fixed by an assumed volume for each oxide, which the added thickness mostly repeats.", "zero_of_the_shifts": "The blank only adds HfO₂ to HfO₂, which should shift nothing, yet its vacuum step lies 0.26 ± 0.05 V from that of the stack with no layer, for an unknown cause. So the zero of these shifts is unsure by about that much, and those from the blank were mostly more negative than the measured ones.", "cells": 128, "threshold_shift_V": {"mean": -0.598, "standard_error": 0.076}, "added_thickness_angstrom": {"mean": 1.761, "standard_error": 0.023}, "slab_gap_r2SCAN_plus_HSE06_opening_eV": {"mean": 4.888, "standard_error": 0.042}, "energy_per_cation_from_crystalline_oxide_eV": {"mean": -0.307, "standard_error": 0.034}, "single_cells_shifts_V": [-0.23, -1.77, -1.39, 0.06, -2.04, -0.61, -0.16, -0.97, -0.58, -0.51, -0.78, -0.49, -0.6, 0.05, -0.14, -0.28, -0.69, -0.43, 1.04, 0.07, -1.41, -0.15, -0.83, 0.07, -1.38, -0.26, -0.09, -1.3, -1.0, -0.9, -0.3, -2.5, -1.77, -0.37, 0.02, -1.56, -1.45, -0.31, 0.39, -0.91, 0.43, -0.38, 0.03, -0.1, -0.73, -0.5, -0.98, -0.42, -0.27, 0.57, 0.0, -2.25, -1.62, 0.5, -0.36, -1.11, -0.7, -1.74, -0.02, -0.1, 0.91, 0.84, 0.61, -0.56, -0.44, -0.62, -1.21, -1.5, -1.65, -1.63, -1.61, 1.62, 1.21, -0.43, -1.28, -1.47, 0.8, -0.76, -2.57, -0.9, -0.64, -1.39, -0.78, -2.77, 1.08, -1.49, -1.29, 1.07, -1.09, -1.99, 0.45, -1.66, 0.69, 0.19, -0.99, 0.43, -0.2, -0.56, -0.67, -1.27, -0.41, -1.22, -0.84, 0.65, -0.56, 0.82, 0.1, -0.43, 0.59, -0.76, -0.69, -0.74, -0.13, -1.48, -0.75, -0.02, -0.62, -1.96, -1.14, 0.83, -0.05, -1.31, -1.17, -2.02, -1.16, -0.82, -0.89, -0.72], "report": "Means over 128 cells, each ± its standard error. Of its oxygens, 58% also bind Si and 55% Hf. Its depths have a standard deviation of 1.9 Å.\nMg: effective coordination number 4.2, with Mg–O bonds of 2.01 Å. Of its oxygens, 56% also bind Si and 54% Hf. Its depths have a standard deviation of 2.1 Å.\nAgainst the stack with no layer, Si–O–Si bridges change by −2.8 ± 0.2 a cell, and oxygens on just one Si by +5.7 ± 0.3. Against the blank, whose HfO₂ itself opens about two bridges, they change by −0.8 ± 0.2 and +1.6 ± 0.4.\nThickness added to the stack with no layer: +1.76 ± 0.02 Å. The melt was held 1.79 Å taller, by an assumed 24.7 Å³ for each added cation with its oxygen, so this thickness mostly repeats an input.\nGap of the whole slab: 4.89 ± 0.04 eV, against 5.09 in the blank. It is r²SCAN's mean of 3.85 eV, plus the 1.04 eV that HSE06 adds in 4 of the cells.\nIn r²SCAN the highest filled state lies 94% on O, with 24% in the two unmelted outer layers. In r²SCAN the lowest empty state lies 49% on O, 39% on Hf, 8% on Si, with 64% in the two unmelted outer layers. A state's shares are as our DFT code divides it among the atoms, and another division would give other shares.\nEnergy to take in a cation from CaO (space group 225, relaxed in r²SCAN in VASP) and MgO (space group 225, relaxed in r²SCAN in VASP): −0.31 ± 0.03 eV. It includes what the fast quench leaves in the glass.\nr²SCAN's root mean square force on the melted atoms was 0.19 eV/Å before it relaxed them. The largest force left in a cell has a median of 0.10 eV/Å, and is at most 1.92.", "run_times": ["melt and quench of 2 cells with the learned potential PET-MAD, 64 runs (160 atoms): 2,110 to 10,808 s each on 4 vCPUs (AMD EPYC, Intel Xeon).", "r²SCAN relaxation in our DFT code, 128 runs (160 atoms): 82 to 822 s each on 16 vCPUs (AMD EPYC, Intel Xeon).", "HSE06 single point in our DFT code, 4 runs (160 atoms): 378 to 899 s each on 16 vCPUs (AMD EPYC, Intel Xeon)."]}